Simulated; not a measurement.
{"material": "amorphous SiO₂/largely crystalline HfO₂ with an oxide layer of 50% Al and 50% Dy", "family": "dipole layers between amorphous silica and largely crystalline hafnia", "design": {"dopant": "Al", "codopant": "Dy", "share": 50}, "added_cations_1e14_per_cm2": {"Al": 3.63, "Dy": 3.63}, "method": "Learned potentials made this structure. NEP89 quenched the two films, and PET-MAD relaxed them, and then, with every mass set to 25 u, melted the middle of the stack at 5000 K, held it at 3200 K for 4.5 ps, cooled it to 1400 K in 9 ps and then to 100 K, and relaxed it. r²SCAN in our DFT code at 500 eV (PAW, Γ point, dipole correction) then relaxed it for up to 12 steps, towards 0.12 eV/Å. Atoms tagged 0 stayed where the potentials put them, and those tagged 2 moved as one body. The undoped stacks' and crystalline oxides' values were calculated beforehand in our DFT code, with the same PAW files. A threshold shift is the vacuum step of a blank, which is the same stack with a layer of HfO₂, less this stack's. The learned potential is poor for open 4f shells, so it melted Y in place of Dy, and only the DFT relaxation tells the two apart. There Dy is trivalent, with its 4f electrons held in the core, so their levels are left out of the gap.", "check_against_measurements": "This method missed its check: for six elements, differences between mean shifts were 0.32 V off, where 0.25 was allowed and predicting no change gives 0.44. That supports a large change's direction, and not its size. The other quantities are unchecked. Measured with Al alone, in other stacks: +40 mV for each 10¹⁴/cm² (Suarez-Segovia et al., IEEE Electron Device Letters), and +0.12 V for 0.56 nm of its oxide (Zheng et al., IEEE Transactions on Electron Devices, 2022). Measured with Dy alone, in other stacks: about −0.25 V from a 1 nm cap, of which an unknown share reached the interface (Van Elshocht et al., Journal of Vacuum Science and Technology B 27, 209, 2009).", "limits": "There is no silicon channel, gate metal or fixed charge, and the layer was put at the interface by hand. The potentials have no explicit long-range electrostatics. PET-MAD's energies favour large dipoles more than r²SCAN's do, so it probably exaggerates differences between layers. The slab's free faces can set its gap. The melt's height is fixed by an assumed volume for each oxide, which the added thickness mostly repeats.", "note": "This is one small glass. Its step scatters from glass to glass by 0.6 to 1.2 V, depending on the layer, so only the mean of many is a prediction. A state's shares are as our DFT code divides it among the atoms, and another division would give other shares.", "caution": "Some of these results are doubtful; see the notes after them.", "zero_of_the_shifts": "The blank only adds HfO₂ to HfO₂, which should shift nothing, yet its vacuum step lies 0.26 ± 0.05 V from that of the stack with no layer, for an unknown cause. So the zero of these shifts is unsure by about that much, and those from the blank were mostly more negative than the measured ones. This layer's mean shift is negative from the blank and positive from the stack with no layer, so the calculation doesn't show which way it moves a threshold.", "threshold_shift_of_all_cells_V": {"mean": -0.203, "standard_error": 0.077, "cells": 127, "mean_from_the_stack_with_no_layer": 0.067}, "r2SCAN": {"vacuum_step_hafnia_less_silica_eV": -0.1, "slab_gap_eV": 4.306, "highest_filled_state_shares": {"O": 0.95, "Si": 0.0, "Hf": 0.05, "Dy": 0.0, "Al": 0.0}, "lowest_empty_state_shares": {"O": 0.68, "Si": 0.24, "Hf": 0.04, "Dy": 0.04, "Al": 0.01}, "threshold_shift_V": -1.485, "largest_force_left_eV_per_angstrom": 0.076, "dopants": {"Al": {"effective_coordination_number": 4.51, "oxygen_bond_angstrom": 1.822, "share_of_its_oxygens_on_Si": 0.33, "share_of_its_oxygens_on_Hf": 0.67}, "Dy": {"effective_coordination_number": 4.81, "oxygen_bond_angstrom": 2.233, "share_of_its_oxygens_on_Si": 0.58, "share_of_its_oxygens_on_Hf": 0.47}}, "Si_O_Si_bridges": 41, "oxygens_on_one_Si": 14, "O_O_bonds": 0}, "structure_from_the_learned_potentials": {"cell_angstrom": [10.5, 10.5, 29.0], "elements": "O O Si O O O O Si O O O Si O O O Si O Si Si O O O O O O O Si O Si Si O O O Si O O Si O Si O Si O O O O Si O O Si O Si O O O O Si O O Si O O Si Si O O Si Si O Si Si O O O Hf O Hf O Hf Hf Hf Hf Hf O O O O O Hf O O O O O O O Hf O Hf O Hf O Hf O O Hf O Hf O Hf O O O Hf O O O O Hf O O O O O Hf O Hf Hf O O O Hf O Hf O O O O Hf O Hf O O O O O O O O Dy Al Dy Al Al O O Dy Dy Al O O O O O O", "tags": "01110110011110011111010011011001010100000110011000001100011110110000110111122212122222121112121122212221112212111122212212121121121111112222212111111111111111111111", "positions_angstrom": [[8.967, 6.445, 8.401], [1.406, 9.696, 14.899], [9.676, 3.458, 14.143], [5.248, 6.618, 10.033], [9.405, 0.626, 8.287], [3.22, 0.787, 14.76], [9.565, 4.922, 10.642], [9.169, 3.607, 6.532], [5.308, 5.463, 5.574], [1.864, 4.295, 17.838], [6.697, 1.701, 10.156], [6.396, 6.679, 11.179], [4.044, 6.543, 18.926], [7.286, 8.563, 8.165], [1.901, 3.538, 7.814], [2.507, 10.198, 13.755], [8.544, 0.172, 10.957], [2.002, 4.336, 9.214], [9.627, 10.434, 9.728], [2.772, 9.595, 10.01], [4.008, 9.13, 7.654], [3.567, 4.769, 9.414], [6.119, 5.39, 8.006], [0.86, 5.498, 9.075], [1.96, 0.37, 12.388], [4.974, 5.497, 16.097], [3.455, 10.267, 8.65], [9.368, 2.465, 10.729], [1.59, 9.889, 11.116], [6.698, 5.622, 6.454], [3.082, 10.198, 5.492], [0.575, 0.31, 10.252], [2.336, 0.606, 7.826], [7.979, 1.736, 11.109], [7.866, 4.524, 6.107], [9.385, 9.734, 17.868], [9.377, 0.523, 6.66], [7.292, 7.122, 6.099], [1.704, 3.716, 6.212], [3.676, 7.601, 5.358], [1.979, 0.696, 6.231], [0.826, 8.619, 11.804], [6.117, 7.652, 12.417], [3.804, 6.419, 7.538], [4.608, 0.813, 9.172], [5.772, 4.173, 15.697], [4.64, 1.794, 11.847], [8.884, 2.026, 6.208], [8.414, 7.812, 9.076], [9.402, 3.874, 8.118], [4.685, 5.792, 8.729], [0.396, 0.261, 6.083], [1.37, 3.485, 10.472], [4.835, 2.865, 15.931], [2.661, 4.949, 5.649], [9.754, 5.168, 9.022], [0.123, 4.007, 5.85], [0.123, 3.601, 12.808], [7.12, 4.115, 12.923], [6.757, 5.18, 11.758], [7.814, 7.318, 10.55], [7.172, 8.71, 6.531], [10.418, 3.602, 11.214], [5.473, 9.926, 11.135], [8.358, 9.813, 6.162], [4.127, 9.036, 6.037], [3.829, 6.07, 5.956], [2.122, 2.226, 5.655], [4.214, 6.734, 15.376], [5.294, 0.944, 10.637], [5.762, 9.239, 5.865], [9.593, 8.808, 9.495], [9.284, 4.616, 17.897], [7.474, 3.138, 18.216], [0.584, 1.793, 19.175], [3.916, 9.488, 22.107], [0.414, 5.607, 23.587], [2.163, 1.652, 23.21], [0.248, 8.311, 18.46], [7.411, 4.244, 22.117], [5.582, 5.422, 19.524], [2.164, 6.904, 23.215], [9.154, 5.654, 21.635], [7.416, 8.052, 23.642], [9.152, 0.404, 21.624], [0.414, 8.05, 23.637], [3.735, 9.672, 19.95], [0.413, 4.241, 22.112], [7.544, 9.661, 19.842], [6.08, 1.522, 17.783], [7.556, 1.732, 19.779], [5.666, 8.374, 21.826], [3.815, 4.388, 20.107], [2.163, 5.653, 21.631], [9.236, 7.192, 19.074], [7.468, 8.468, 18.09], [7.411, 2.799, 23.639], [7.413, 9.49, 22.107], [9.16, 3.128, 21.823], [9.235, 5.908, 16.03], [9.163, 8.374, 21.823], [0.412, 9.489, 22.108], [7.408, 0.357, 23.581], [2.987, 1.548, 17.474], [7.014, 8.796, 14.897], [0.328, 4.752, 20.023], [9.159, 1.653, 23.209], [5.662, 3.127, 21.825], [2.369, 0.714, 19.398], [5.665, 5.656, 21.633], [4.157, 1.696, 19.539], [3.297, 7.643, 16.427], [0.339, 3.109, 17.484], [8.437, 4.542, 13.768], [3.915, 0.354, 23.58], [2.165, 3.124, 21.82], [0.414, 2.797, 23.632], [9.284, 0.646, 19.431], [5.661, 0.404, 21.621], [3.914, 8.049, 23.637], [7.588, 4.525, 19.886], [2.164, 8.374, 21.823], [7.862, 7.325, 16.259], [5.665, 6.903, 23.22], [5.504, 9.247, 18.183], [2.228, 5.407, 19.444], [5.661, 1.65, 23.21], [5.939, 10.185, 13.825], [1.836, 7.396, 19.141], [0.405, 0.356, 23.58], [5.811, 0.445, 19.457], [9.985, 6.702, 14.202], [3.646, 8.356, 18.314], [6.652, 6.845, 18.744], [8.991, 1.895, 17.626], [0.39, 9.757, 19.983], [7.41, 5.607, 23.597], [9.162, 6.904, 23.219], [3.91, 2.796, 23.639], [3.914, 4.241, 22.114], [2.161, 0.402, 21.627], [2.042, 9.764, 17.742], [3.913, 5.606, 23.589], [9.117, 1.998, 14.388], [5.898, 3.975, 14.001], [5.378, 7.712, 14.904], [7.371, 2.567, 12.415], [3.472, 9.011, 13.255], [1.47, 7.42, 14.913], [4.518, 2.427, 17.736], [9.431, 7.954, 12.477], [9.204, 5.465, 19.644], [2.153, 0.52, 16.287], [7.277, 4.132, 16.285], [0.213, 7.073, 16.732], [9.33, 0.396, 15.749], [5.091, 1.69, 13.917], [5.124, 9.121, 12.622], [3.11, 6.237, 14.332], [0.693, 1.494, 16.268], [8.756, 9.266, 13.998], [7.353, 9.908, 16.406], [5.509, 3.88, 18.26], [10.316, 4.103, 15.505]]}, "structure_after_r2SCAN": {"cell_angstrom": [10.5, 10.5, 29.0], "elements": "O O Si O O O O Si O O O Si O O O Si O Si Si O O O O O O O Si O Si Si O O O Si O O Si O Si O Si O O O O Si O O Si O Si O O O O Si O O Si O O Si Si O O Si Si O Si Si O O O Hf O Hf O Hf Hf Hf Hf Hf O O O O O Hf O O O O O O O Hf O Hf O Hf O Hf O O Hf O Hf O Hf O O O Hf O O O O Hf O O O O O Hf O Hf Hf O O O Hf O Hf O O O O Hf O Hf O O O O O O O O Dy Al Dy Al Al O O Dy Dy Al O O O O O O", "tags": "01110110011110011111010011011001010100000110011000001100011110110000110111122212122222121112121122212221112212111122212212121121121111112222212111111111111111111111", "positions_angstrom": [[8.967, 6.445, 8.401], [1.663, 9.894, 14.75], [9.838, 3.51, 14.018], [5.24, 6.661, 9.984], [9.405, 0.626, 8.287], [3.598, 0.909, 14.588], [9.628, 4.917, 10.651], [9.169, 3.607, 6.532], [5.308, 5.463, 5.574], [2.347, 4.523, 17.484], [6.752, 1.722, 10.035], [6.41, 6.665, 11.104], [4.632, 6.68, 18.619], [7.286, 8.563, 8.165], [1.901, 3.538, 7.814], [2.775, 10.379, 13.629], [8.567, 0.191, 10.888], [2.024, 4.349, 9.192], [9.664, 10.401, 9.711], [2.828, 9.533, 9.968], [4.008, 9.13, 7.654], [3.584, 4.768, 9.404], [6.119, 5.39, 8.006], [0.86, 5.498, 9.075], [2.141, 0.429, 12.256], [5.372, 5.573, 15.979], [3.455, 10.267, 8.65], [9.438, 2.465, 10.602], [1.706, 9.856, 11.098], [6.698, 5.622, 6.454], [3.082, 10.198, 5.492], [0.611, 0.212, 10.268], [2.336, 0.606, 7.826], [8.041, 1.749, 10.979], [7.866, 4.524, 6.107], [9.953, 9.853, 17.572], [9.377, 0.523, 6.66], [7.292, 7.122, 6.099], [1.704, 3.716, 6.212], [3.676, 7.601, 5.358], [1.979, 0.696, 6.231], [1.135, 8.525, 11.841], [6.105, 7.579, 12.35], [3.804, 6.419, 7.538], [4.608, 0.813, 9.172], [6.144, 4.238, 15.56], [4.795, 1.696, 11.839], [8.884, 2.026, 6.208], [8.414, 7.812, 9.076], [9.402, 3.874, 8.118], [4.685, 5.792, 8.729], [0.396, 0.261, 6.083], [1.437, 3.444, 10.401], [5.198, 2.938, 15.778], [2.661, 4.949, 5.649], [9.754, 5.168, 9.022], [0.123, 4.007, 5.85], [0.32, 3.491, 12.702], [7.306, 4.167, 12.736], [6.833, 5.146, 11.544], [7.834, 7.316, 10.521], [7.172, 8.71, 6.531], [10.503, 3.557, 11.146], [5.634, 9.869, 11.004], [8.358, 9.813, 6.162], [4.127, 9.036, 6.037], [3.829, 6.07, 5.956], [2.122, 2.226, 5.655], [4.664, 6.799, 15.19], [5.4, 0.902, 10.577], [5.762, 9.239, 5.865], [9.635, 8.77, 9.483], [9.807, 4.742, 17.642], [7.989, 3.211, 17.928], [1.098, 1.929, 18.928], [4.489, 9.608, 21.794], [0.988, 5.727, 23.274], [2.736, 1.771, 22.897], [0.852, 8.458, 18.133], [7.985, 4.364, 21.804], [6.147, 5.541, 19.229], [2.738, 7.024, 22.902], [9.727, 5.774, 21.322], [7.989, 8.172, 23.329], [9.725, 0.523, 21.311], [0.987, 8.169, 23.324], [4.305, 9.777, 19.638], [0.987, 4.361, 21.799], [8.116, 9.76, 19.537], [6.564, 1.601, 17.502], [8.069, 1.817, 19.496], [6.24, 8.494, 21.513], [4.358, 4.514, 19.785], [2.736, 5.773, 21.318], [9.859, 7.279, 18.711], [8.047, 8.563, 17.803], [7.985, 2.919, 23.326], [7.987, 9.61, 21.794], [9.734, 3.248, 21.51], [9.895, 6.1, 15.903], [9.736, 8.494, 21.51], [0.986, 9.609, 21.795], [7.982, 0.477, 23.268], [3.381, 1.786, 17.304], [7.467, 8.884, 14.664], [0.895, 4.85, 19.707], [9.733, 1.773, 22.896], [6.235, 3.247, 21.512], [2.874, 0.82, 19.166], [6.238, 5.776, 21.32], [4.7, 1.778, 19.294], [3.706, 7.754, 16.148], [0.862, 3.242, 17.264], [8.689, 4.61, 13.437], [4.488, 0.474, 23.267], [2.739, 3.244, 21.507], [0.987, 2.917, 23.319], [9.814, 0.762, 19.138], [6.234, 0.524, 21.308], [4.488, 8.168, 23.324], [8.148, 4.622, 19.594], [2.737, 8.494, 21.51], [8.438, 7.429, 15.989], [6.239, 7.023, 22.907], [6.074, 9.31, 17.878], [2.789, 5.552, 19.128], [6.235, 1.77, 22.897], [6.269, 10.211, 13.644], [2.413, 7.541, 18.863], [0.979, 0.476, 23.267], [6.344, 0.516, 19.161], [10.543, 6.624, 13.98], [4.203, 8.472, 18.002], [7.265, 6.935, 18.472], [9.524, 1.986, 17.373], [0.982, 9.898, 19.673], [7.984, 5.727, 23.284], [9.736, 7.024, 22.906], [4.484, 2.916, 23.326], [4.487, 4.36, 21.801], [2.734, 0.521, 21.314], [2.586, 9.931, 17.47], [4.487, 5.726, 23.276], [9.24, 2.066, 14.293], [6.153, 4.088, 13.861], [5.874, 7.773, 14.834], [7.468, 2.578, 12.296], [3.679, 9.098, 13.217], [2.012, 7.595, 14.43], [4.992, 2.53, 17.574], [9.761, 7.63, 12.281], [9.763, 5.574, 19.36], [2.601, 0.726, 16.122], [7.682, 4.118, 16.023], [0.865, 7.327, 16.377], [9.911, 0.433, 15.477], [5.528, 1.753, 13.828], [5.337, 9.145, 12.548], [3.65, 6.312, 14.058], [1.168, 1.706, 15.964], [9.129, 9.116, 13.602], [7.928, 10.019, 16.115], [6.038, 3.964, 18.017], [10.587, 4.175, 15.292]]}, "notes_on_the_results": {"known_limit": "Where our DFT code holds a lanthanide's 4f shell in the core, it uses pslibrary's PAW files with an added f projector. That projector was set by agreement with VASP, so a repeat in VASP isn't wholly independent. "}, "run_times": ["melt and quench of 2 cells with the learned potential PET-MAD, 64 runs (164 atoms): 2,225 to 6,183 s each on 4 vCPUs (AMD EPYC, Intel Xeon).", "r²SCAN relaxation in our DFT code, 128 runs (164 atoms): 113 to 864 s each on 16 vCPUs (AMD EPYC, Intel Xeon).", "HSE06 single point in our DFT code, 4 runs (164 atoms): 510 to 821 s each on 16 vCPUs (AMD EPYC, Intel Xeon)."]}